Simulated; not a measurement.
{"formula": "Ca2ScGaS5", "space_group": "Cmc2_1", "property": "Seebeck coefficient against doping and temperature", "of": {"carriers": "electrons"}, "method": {"name": "Boltzmann equation at a constant relaxation time, on HSE06's bands with spin–orbit coupling, as our own script fitted them to its levels and r²SCAN's", "program": "The DFT code and BoltzTraP2 26.3.1", "known_error": "In our only tests with gaps over 1 eV in r²SCAN, on three oxides and TiCoSb, whose gaps reach 2.2 eV, it fell short of all 14 measured coefficients, typically by a third. Our checks add no k-points between the lines that a note describes, so a value can occasionally be off by several times what they show, above all where many bands cross near an edge, as in a supercell."}, "notes": ["Each mass is that of one parabolic band with as many electrons and the same conductivity or Seebeck coefficient.", "While one sign of carrier conducts, the coefficient depends on how the relaxation time changes with energy, and not on its length. The second set of values has scattering in proportion to the density of states, which in doped crystals missed measurements by more, nearly always falling short, and sometimes had the wrong sign.", "The highest power factor is sought among the dopings of 10¹⁷ to 10²¹ per cm³ that give the coefficient the carriers' own sign, and leave the Fermi level within 0.5 eV of the gap.", "Doping only moves the Fermi level in the static crystal's bands, which is crude at 10²¹ per cm³. Phonon drag and polarons are left out, and whether the crystal can be so doped or so heated isn't calculated.", "The remaining notes are on the crystal's structure and ground state.", "The gap in r²SCAN is typically 20 to 30% too narrow, by our tests."], "caution": "Some of these results are doubtful; see the notes after them.", "values": {"net_doping_per_cm3": [1e+18, 1e+19, 1e+20, 1e+21], "seebeck_coefficient_microvolt_per_K": {"300 K": [-445, -253, -99, -23], "600 K": [-543, -347, -165, -43], "900 K": [-596, -398, -208, -64]}, "seebeck_coefficient_with_scattering_by_density_of_states_microvolt_per_K": {"300 K": [-391, -200, -55, 8], "600 K": [-485, -290, -119, -1], "900 K": [-542, -345, -161, -15]}, "seebeck_coefficient_by_axis_microvolt_per_K": {"a": {"300 K": [-449, -256, -103, -25], "600 K": [-549, -353, -171, -51], "900 K": [-605, -407, -217, -76]}, "b": {"300 K": [-426, -232, -62, null], "600 K": [-496, -298, -106, null], "900 K": [-533, -334, -139, null]}, "c": {"300 K": [-446, -253, -99, null], "600 K": [-542, -346, -164, null], "900 K": [-591, -393, -201, null]}}, "conductivity_over_relaxation_time_1e18_per_ohm_m_s": {"300 K": [0.049, 0.49, 4.5, 31], "600 K": [0.045, 0.45, 4.2, 30], "900 K": [0.041, 0.41, 4.0, 30]}, "conductivity_over_relaxation_time_by_axis_1e18_per_ohm_m_s": {"a": {"300 K": [0.085, 0.84, 8.0, 65], "600 K": [0.08, 0.8, 7.8, 65], "900 K": [0.077, 0.77, 7.5, 64]}, "b": {"300 K": [0.014, 0.14, 1.0, null], "600 K": [0.01, 0.098, 0.74, null], "900 K": [0.0071, 0.07, 0.56, null]}, "c": {"300 K": [0.049, 0.48, 4.4, null], "600 K": [0.044, 0.44, 4.2, null], "900 K": [0.041, 0.4, 3.9, null]}}, "fermi_level_above_the_conduction_band_bottom_eV": {"300 K": [-0.07, 0.0, 0.1, 0.44], "600 K": [-0.19, -0.07, 0.08, 0.43], "900 K": [-0.35, -0.17, 0.04, 0.41]}, "conductivity_mass_in_electron_masses": {"300 K": [0.57, 0.58, 0.63, 0.91], "600 K": [0.63, 0.63, 0.67, 0.93], "900 K": [0.68, 0.68, 0.71, 0.95]}, "seebeck_mass_in_electron_masses": {"300 K": [0.69, 0.69, 0.77, 0.75], "600 K": [0.73, 0.74, 0.76, 0.72], "900 K": [0.74, 0.74, 0.74, 0.73]}, "highest_power_factor_over_relaxation_time_1e10_W_per_m_K2_s": {"300 K": 4.4, "600 K": 12, "900 K": 19}, "doping_at_that_power_factor_per_cm3": {"300 K": 9e+19, "600 K": 1e+20, "900 K": 2e+20}, "seebeck_coefficient_at_that_power_factor_microvolt_per_K": {"300 K": -106, "600 K": -146, "900 K": -159}, "gap_of_these_bands_eV": 2.75}, "structure": {"cell": {"a": 3.762, "b": 16.899, "c": 11.946}, "sites": [["Ca", "4a", 0, 0.1141, 0], ["Ca", "4a", 0, 0.1299, 0.3563], ["Sc", "4a", 0, 0.2108, 0.6486], ["Ga", "4a", 0, 0.4425, 0.2409], ["S", "4a", 0, 0.0482, 0.6309], ["S", "4a", 0, 0.289, 0.0045], ["S", "4a", 0, 0.3119, 0.3007], ["S", "4a", 0, 0.3567, 0.6725], ["S", "4a", 0, 0.497, 0.9045]], "relaxed_in": "r²SCAN", "starting_structure": "a calculated one from the Alexandria database"}, "ground_state": {"method": "r²SCAN", "program": "dft", "energy_above_hull_meV_per_atom": 31, "magnetic_order": "none"}, "notes_on_the_results": {"notes": ["The bands are r²SCAN's, corrected by a fit to HSE06's own levels at 36 k-points. Near the edges the fit misses a point that is left out of it by about 4 meV, on average.", "The bands have a gap of 2.75 eV, against a gap of 2.11 eV in r²SCAN with spin–orbit coupling.", "Within 0.3 eV of their bottom, the conduction bands have minima at the zone-boundary point k = (0, 1, 0) (one valley). Here k is in the reciprocal axes of the conventional cell. Valleys with a barrier of under 15 meV between them count as one. Where two bands cross, the interpolation can make the crossing look like a valley.", "The sums count the calculated bands' states within 1.2 eV of the band edges, with BoltzTraP2's limit on the Fermi function's argument (fd._FD_XMAX) set to 60. For the second set, our script finds the mean squared velocity at each energy in bins of 0.005 meV, on up to eight randomly shifted k-meshes.", "BoltzTraP2 interpolated the bands from 248 k-points that symmetry leaves distinct, and misses further points near the edges by about 1 meV. The crystal's lattice planes lie up to 11.9 Å apart, so each k-point near a band edge was put on a line of 12 across the zone, at right angles to those planes. As a check, the sums were repeated with lines of half as many, and with a Fourier series that is smoother from one line to the next, each time with other random shifts. That changes the given tables of Seebeck coefficients and conductivities by 5% or less, with a coefficient's size taken as at least 86 μV/K and at most 500. Any that it changes by over 5%, or doesn't give, is null, as is an axis's coefficient wherever its conductivity is. So is any mass or power factor that rests on one, or itself changes by over 10%, or whose best doping isn't settled. The values along an axis are null wherever it conducts under 2% as well as the best, since the fit's errors of a few meV can exceed the bands' own dispersion along it.", "The values without an axis are for grains of all orientations side by side. It can conduct under 5% as well along b as it does at best, so the coefficient there is of little use."]}, "run_times": {"this_property": ["r²SCAN+SOC single point with band energies, 5 runs (18 atoms, 24 k-points): from 12 s (bands at 5 k-points) to 2.2 min (bands at 72 k-points) on 16 vCPUs, summing to 4.6 min.", "Gaussian-process model of a hybrid's correction to the bands, 3 runs: 1 to 2 s each on 4 vCPUs (Intel Xeon), summing to 4 s.", "HSE06+SOC single point with band energies, 2 runs (18 atoms, 10 k-points, light settings): 2.8 min (bands at 12 k-points) and 4.5 min (bands at 18 k-points) on 16 vCPUs (AMD EPYC).", "r²SCAN+SOC single point with band energies, 2 runs (18 atoms, 24 k-points): 2.7 min (bands at 73 k-points) and 3.5 min (bands at 74 k-points) on 16 vCPUs (Intel Xeon).", "BoltzTraP2, band interpolation and Boltzmann transport, 3 runs (18 atoms, 32 bands): from 31 s (248 irreducible k-points) to 50 s (174 irreducible k-points) on 4 vCPUs (AMD EPYC), summing to 2.1 min.", "BoltzTraP2, band interpolation and search for valleys (18 atoms, 32 bands, 107 irreducible k-points): 6 s on 4 vCPUs (AMD EPYC).", "Together these used 5.0 vCPU-hours."]}}